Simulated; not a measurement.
{"material": "amorphous SiO₂/largely crystalline HfO₂ with an oxide layer of 50% Ca and 50% La, at 3.6×10¹⁴ cations/cm²", "family": "thinner and thicker dipole layers between amorphous silica and largely crystalline hafnia", "design": {"dopant": "Ca", "codopant": "La", "share": 50, "cations": 4}, "added_cations_1e14_per_cm2": {"Ca": 1.81, "La": 1.81}, "method": "Learned potentials made this structure. NEP89 quenched the two films, and PET-MAD relaxed them, and then, with every mass set to 25 u, melted the middle of the stack at 5000 K, held it at 3200 K for 4.5 ps, cooled it to 1400 K in 9 ps and then to 100 K, and relaxed it. r²SCAN at 500 eV (PAW, Γ point, dipole correction) then relaxed it for up to 12 steps, towards 0.12 eV/Å. Atoms tagged 0 stayed where the potentials put them, and those tagged 2 moved as one body. The undoped stacks' and crystalline oxides' values were calculated beforehand in the DFT code, with the same PAW files. A threshold shift is the vacuum step of a blank, which is the same stack with a layer of HfO₂, less this stack's. The blank's layer has as many cations as this one. What HSE06 adds to the blank is taken from a blank with eight. No cell was tested for whether bonds still join the silica to the hafnia.", "check_against_measurements": "At this dose the method failed its check. With La, Al and Y, mean shifts from the blank were 0.165 V off, where predicting no shift gives 0.166, though the three came out in the measured order. From the stack with no layer, which wasn't the check's zero, they were 0.05 V off. The measured values were interpolated or scaled from other doses, and the other elements and quantities are unchecked at this one. No measured shift was compared for Ca. Measured with La alone, in other stacks: −55 mV for each 10¹⁴/cm² (Suarez-Segovia et al., IEEE Electron Device Letters), and −0.35 V from a cap of unknown dose (Sato et al., VLSI Symposium 2008).", "limits": "There is no silicon channel, gate metal or fixed charge, and the layer was put at the interface by hand. The potentials have no explicit long-range electrostatics. PET-MAD's energies favour large dipoles more than r²SCAN's do, so it probably exaggerates differences between layers. The slab's free faces can set its gap. The melt's height is fixed by an assumed volume for each oxide, which the added thickness mostly repeats.", "note": "This is one small glass. Its step scatters from glass to glass by 0.6 to 1.2 V, depending on the layer, so only the mean of many is a prediction. A state's shares are as the DFT code divides it among the atoms, and another division would give other shares.", "zero_of_the_shifts": "The blank only adds HfO₂ to HfO₂, which should shift nothing, yet its vacuum step lies 0.21 ± 0.05 V from that of the stack with no layer, for an unknown cause. So the zero of these shifts is unsure by about that much, and those from the blank were mostly more negative than the measured ones.", "threshold_shift_of_all_cells_V": {"mean": -0.35, "standard_error": 0.078, "cells": 127, "mean_from_the_stack_with_no_layer": -0.136}, "r2SCAN": {"vacuum_step_hafnia_less_silica_eV": -0.043, "slab_gap_eV": 3.715, "highest_filled_state_shares": {"O": 0.96, "Si": 0.0, "Hf": 0.04, "La": 0.0, "Ca": 0.0}, "lowest_empty_state_shares": {"O": 0.6, "Si": 0.1, "Hf": 0.1, "La": 0.19, "Ca": 0.02}, "threshold_shift_V": -1.333, "largest_force_left_eV_per_angstrom": 0.103, "dopants": {"Ca": {"effective_coordination_number": 4.37, "oxygen_bond_angstrom": 2.257, "share_of_its_oxygens_on_Si": 0.7, "share_of_its_oxygens_on_Hf": 0.4}, "La": {"effective_coordination_number": 4.21, "oxygen_bond_angstrom": 2.37, "share_of_its_oxygens_on_Si": 0.78, "share_of_its_oxygens_on_Hf": 0.22}}, "Si_O_Si_bridges": 43, "oxygens_on_one_Si": 11, "O_O_bonds": 0}, "structure_from_the_learned_potentials": {"cell_angstrom": [10.5, 10.5, 28.0], "elements": "O O O O Si O O Si O O O Si O O Si O O Si O O O O O O O O O O Si O Si O Si O O Si O Si O O O O Si O Si O O Si O O Si Si Si O O Si O O O O O Si Si O Si Si O Si Si Si O O O O O O O O O O Hf Hf Hf Hf Hf O Hf O O Hf Hf O O O O O O O O Hf O O O Hf Hf O Hf O O Hf Hf O Hf O O Hf O O O O O O Hf O O Hf Hf Hf O O Hf Hf Hf O Hf O O O O O O O O O O La Ca O O La O Ca O", "tags": "010000101011000010001100101101100111011101101010101010001111111000110110212121212221211122121222221122121221111222212111122112112111222211111221111111111", "positions_angstrom": [[1.927, 1.31, 7.796], [6.893, 9.815, 11.922], [3.949, 4.829, 6.025], [0.362, 1.265, 5.676], [1.901, 1.433, 6.164], [4.692, 8.739, 5.541], [6.614, 7.206, 12.31], [2.369, 4.428, 6.155], [1.324, 1.978, 12.644], [0.579, 6.617, 7.599], [2.183, 8.676, 11.194], [6.091, 8.698, 12.79], [9.398, 4.539, 7.376], [5.057, 4.369, 8.226], [8.849, 8.543, 6.221], [2.846, 0.21, 5.649], [8.984, 5.975, 11.828], [0.757, 1.27, 8.913], [10.086, 7.746, 5.5], [2.122, 8.178, 6.02], [0.807, 2.487, 10.016], [0.486, 4.238, 11.936], [7.41, 8.107, 5.588], [7.438, 3.297, 8.602], [5.521, 3.085, 10.748], [5.612, 6.641, 6.835], [4.49, 7.976, 9.776], [0.258, 10.072, 12.236], [5.364, 5.053, 6.795], [2.4, 5.213, 13.944], [4.436, 3.0, 11.972], [6.166, 9.104, 7.659], [8.04, 3.655, 7.124], [4.697, 4.404, 12.81], [10.431, 5.23, 9.673], [8.755, 8.473, 9.358], [9.86, 1.13, 8.108], [1.494, 2.989, 11.427], [4.235, 1.648, 12.742], [3.021, 3.455, 11.139], [2.357, 2.89, 5.602], [8.124, 9.93, 9.625], [7.5, 6.406, 11.21], [6.804, 4.389, 6.314], [3.734, 5.677, 13.183], [1.598, 4.3, 7.611], [9.212, 9.61, 15.109], [5.981, 8.136, 6.352], [7.414, 1.619, 10.733], [1.528, 5.65, 5.4], [8.347, 0.404, 15.545], [9.491, 1.085, 6.521], [7.138, 3.285, 10.223], [8.904, 10.156, 6.069], [3.611, 9.394, 7.847], [0.962, 7.053, 6.082], [8.69, 3.536, 10.986], [10.156, 8.33, 10.182], [7.729, 7.383, 9.956], [1.081, 10.441, 9.742], [6.82, 5.077, 10.596], [6.935, 0.104, 10.496], [3.653, 7.997, 11.194], [8.875, 8.168, 7.795], [4.966, 9.235, 8.738], [0.256, 5.11, 8.114], [3.509, 6.444, 11.669], [9.739, 4.769, 11.031], [3.306, 9.262, 6.248], [0.684, 9.372, 10.877], [5.484, 10.402, 9.744], [8.444, 2.309, 6.301], [2.583, 6.508, 22.538], [2.818, 10.37, 18.927], [2.579, 1.259, 22.54], [4.538, 3.005, 17.526], [6.081, 8.948, 22.596], [9.411, 2.631, 18.654], [4.328, 1.298, 20.586], [4.491, 0.14, 16.813], [9.582, 5.137, 21.066], [4.331, 2.552, 22.17], [0.832, 7.8, 22.168], [9.197, 3.477, 16.698], [7.83, 7.801, 22.168], [0.879, 10.361, 17.107], [0.787, 6.392, 18.416], [9.504, 0.062, 18.97], [7.83, 1.301, 20.585], [0.831, 2.55, 22.169], [0.56, 1.445, 18.389], [2.582, 8.949, 22.6], [9.688, 7.553, 17.526], [0.833, 4.022, 20.78], [0.827, 1.3, 20.584], [2.582, 3.7, 22.598], [9.58, 6.505, 22.538], [7.828, 6.551, 20.583], [4.098, 8.074, 16.489], [2.785, 9.578, 17.078], [6.079, 6.507, 22.538], [9.581, 3.696, 22.591], [1.799, 7.826, 17.381], [2.584, 10.387, 21.071], [0.131, 8.689, 16.099], [6.081, 1.258, 22.54], [6.081, 5.137, 21.067], [4.26, 6.825, 14.152], [9.624, 5.348, 18.882], [7.962, 6.532, 18.323], [4.301, 1.295, 18.54], [7.831, 9.274, 20.78], [6.081, 10.387, 21.07], [9.582, 8.945, 22.591], [6.082, 3.699, 22.595], [7.923, 1.184, 18.423], [4.329, 6.548, 20.581], [7.87, 5.228, 16.721], [6.792, 7.844, 17.464], [0.777, 2.978, 16.938], [4.027, 5.184, 16.462], [4.331, 4.022, 20.781], [4.331, 7.799, 22.168], [2.165, 9.595, 15.127], [2.442, 2.315, 18.672], [7.832, 2.552, 22.169], [5.837, 9.062, 16.31], [5.928, 4.434, 17.167], [4.331, 9.272, 20.781], [2.377, 5.184, 18.935], [2.564, 3.92, 17.437], [2.811, 6.672, 15.663], [9.583, 10.387, 21.068], [0.835, 9.273, 20.782], [2.582, 5.137, 21.068], [7.831, 4.023, 20.779], [6.09, 0.426, 18.994], [6.264, 5.301, 18.844], [7.198, 2.837, 17.27], [7.807, 1.128, 14.231], [0.879, 7.33, 14.88], [9.582, 1.255, 22.541], [0.83, 6.548, 20.584], [7.251, 0.003, 16.678], [1.3, 5.419, 16.616], [2.572, 0.031, 13.214], [0.224, 5.311, 14.201], [4.502, 8.877, 12.272], [6.183, 8.961, 14.35], [9.319, 1.855, 12.887], [9.225, 1.393, 16.498], [4.534, 5.144, 9.997], [9.448, 3.534, 14.683]]}, "structure_after_r2SCAN": {"cell_angstrom": [10.5, 10.5, 28.0], "elements": "O O O O Si O O Si O O O Si O O Si O O Si O O O O O O O O O O Si O Si O Si O O Si O Si O O O O Si O Si O O Si O O Si Si Si O O Si O O O O O Si Si O Si Si O Si Si Si O O O O O O O O O O Hf Hf Hf Hf Hf O Hf O O Hf Hf O O O O O O O O Hf O O O Hf Hf O Hf O O Hf Hf O Hf O O Hf O O O O O O Hf O O Hf Hf Hf O O Hf Hf Hf O Hf O O O O O O O O O O La Ca O O La O Ca O", "tags": "010000101011000010001100101101100111011101101010101010001111111000110110212121212221211122121222221122121221111222212111122112112111222211111221111111111", "positions_angstrom": [[1.927, 1.31, 7.796], [6.879, 9.72, 11.898], [3.949, 4.829, 6.025], [0.362, 1.265, 5.676], [1.901, 1.433, 6.164], [4.692, 8.739, 5.541], [6.601, 7.103, 12.239], [2.369, 4.428, 6.155], [1.384, 1.909, 12.59], [0.579, 6.617, 7.599], [2.216, 8.641, 11.135], [6.106, 8.583, 12.762], [9.398, 4.539, 7.376], [5.057, 4.369, 8.226], [8.849, 8.543, 6.221], [2.846, 0.21, 5.649], [9.012, 5.903, 11.822], [0.757, 1.27, 8.913], [10.086, 7.746, 5.5], [2.122, 8.178, 6.02], [0.823, 2.489, 9.991], [0.548, 4.199, 11.916], [7.41, 8.107, 5.588], [7.438, 3.297, 8.602], [5.552, 2.977, 10.639], [5.612, 6.641, 6.835], [4.511, 7.958, 9.755], [0.307, 10.001, 12.239], [5.364, 5.053, 6.795], [2.524, 4.949, 13.84], [4.49, 2.9, 11.876], [6.166, 9.104, 7.659], [8.04, 3.655, 7.124], [4.808, 4.34, 12.633], [10.456, 5.218, 9.673], [8.77, 8.424, 9.368], [9.86, 1.13, 8.108], [1.538, 2.947, 11.405], [4.309, 1.58, 12.701], [3.065, 3.368, 11.076], [2.357, 2.89, 5.602], [8.12, 9.871, 9.633], [7.541, 6.319, 11.188], [6.804, 4.389, 6.314], [3.798, 5.545, 13.087], [1.598, 4.3, 7.611], [9.324, 9.268, 15.038], [5.981, 8.136, 6.352], [7.451, 1.559, 10.748], [1.528, 5.65, 5.4], [8.482, 0.081, 15.458], [9.491, 1.085, 6.521], [7.186, 3.22, 10.22], [8.904, 10.156, 6.069], [3.611, 9.394, 7.847], [0.962, 7.053, 6.082], [8.755, 3.464, 10.949], [10.182, 8.293, 10.166], [7.777, 7.285, 9.924], [1.059, 10.432, 9.733], [6.867, 4.976, 10.604], [6.939, 0.053, 10.508], [3.666, 7.937, 11.17], [8.875, 8.168, 7.795], [4.966, 9.235, 8.738], [0.256, 5.11, 8.114], [3.497, 6.377, 11.613], [9.783, 4.709, 11.03], [3.306, 9.262, 6.248], [0.712, 9.334, 10.861], [5.487, 10.401, 9.739], [8.444, 2.309, 6.301], [2.724, 6.098, 22.428], [2.958, 10.013, 18.831], [2.72, 0.849, 22.431], [4.689, 2.657, 17.441], [6.222, 8.539, 22.487], [9.566, 2.244, 18.594], [4.469, 0.889, 20.477], [4.607, -0.176, 16.712], [9.723, 4.727, 20.957], [4.472, 2.142, 22.061], [0.973, 7.391, 22.059], [9.331, 3.168, 16.709], [7.971, 7.392, 22.058], [1.0, 10.006, 17.042], [0.918, 6.023, 18.316], [9.639, -0.324, 18.855], [7.971, 0.891, 20.476], [0.972, 2.141, 22.06], [0.714, 1.081, 18.313], [2.723, 8.539, 22.49], [9.817, 7.182, 17.446], [0.974, 3.613, 20.671], [0.968, 0.89, 20.475], [2.723, 3.29, 22.488], [9.721, 6.096, 22.429], [7.97, 6.141, 20.474], [4.241, 7.742, 16.465], [2.915, 9.24, 16.988], [6.22, 6.098, 22.429], [9.722, 3.287, 22.482], [1.926, 7.479, 17.302], [2.725, 9.977, 20.962], [0.237, 8.363, 16.049], [6.222, 0.849, 22.431], [6.222, 4.728, 20.958], [4.329, 6.655, 14.082], [9.76, 4.934, 18.724], [8.089, 6.174, 18.236], [4.445, 0.946, 18.452], [7.972, 8.864, 20.671], [6.222, 9.978, 20.961], [9.723, 8.536, 22.482], [6.223, 3.289, 22.486], [8.064, 0.807, 18.342], [4.47, 6.139, 20.472], [7.987, 4.9, 16.615], [6.944, 7.512, 17.393], [0.924, 2.619, 16.864], [4.169, 4.833, 16.337], [4.472, 3.612, 20.671], [4.472, 7.39, 22.059], [2.298, 9.353, 15.043], [2.599, 1.962, 18.581], [7.973, 2.142, 22.059], [5.964, 8.76, 16.285], [6.074, 4.076, 17.054], [4.472, 8.862, 20.672], [2.507, 4.809, 18.824], [2.716, 3.555, 17.334], [2.958, 6.355, 15.627], [9.724, 9.977, 20.959], [0.976, 8.864, 20.672], [2.723, 4.727, 20.958], [7.972, 3.614, 20.67], [6.222, 0.018, 18.878], [6.401, 4.919, 18.739], [7.359, 2.497, 17.219], [7.918, 0.814, 14.159], [1.035, 7.05, 14.823], [9.723, 0.845, 22.432], [0.971, 6.138, 20.474], [7.393, -0.316, 16.595], [1.436, 5.07, 16.511], [2.637, -0.049, 13.219], [0.361, 5.038, 14.243], [4.51, 8.776, 12.278], [6.264, 8.757, 14.322], [9.372, 1.74, 12.886], [9.373, 1.082, 16.38], [4.603, 5.086, 10.035], [9.554, 3.273, 14.661]]}, "run_times": ["melt and quench of 2 cells with the learned potential PET-MAD, 64 runs (153 atoms): 2,078 to 5,791 s each on 4 vCPUs (AMD EPYC, Intel Xeon).", "r²SCAN relaxation, 127 runs (153 atoms): 92 to 796 s each on 16 vCPUs (AMD EPYC, Intel Xeon).", "HSE06 single point, 4 runs (153 atoms): 467 to 1,190 s each on 16 vCPUs (AMD EPYC, Intel Xeon)."]}